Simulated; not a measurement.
{"formula": "Ba2Pd3Ga5", "space_group": "Ibam", "property": "orbital make-up of the electronic states", "method": {"name": "r²SCAN, with Löwdin's projections of the states", "program": "our DFT code", "known_error": "In our tests on 61 crystals, our DFT code and VASP agreed within 0.05 eV on a centre and 1 point on a share nine times in ten, but another choice of orbitals often changes a share by 10 to 60% of itself, and typically moves a centre by 0.1 eV, or by 0.3 for an early metal's d and 0.7 for a metal's p."}, "notes": ["Our DFT code projects the states on free atoms' orbitals, made orthogonal by Löwdin's method, and our own script averages over energy, so counts and shares are approximate.", "A shell's centre is the mean energy of the middle 80% of its filled states, over all its element's atoms, and its marks are the means around their 10% and 90% points. Its count includes its share of the bonds, so a formally empty shell has one too.", "Energies are from the Fermi level, and states are counted down to −12 eV, or −17 for Ba 5p, Ga 4s and Ga 4p. A shell may have gaps between its marks, so its centre is a mean and needn't be a level. Weight in a distant band can pull a mark far out, and the centre too.", "Densities of states are of both spins, and are converged to about 5%, except beside narrow peaks and in dips. Those at the Fermi level are averaged over about 0.1 eV, so beside a steep edge they take in its tail.", "The rest of the states lies in shells that aren't named, such as most elements' outer s, or in no orbital, as between the atoms. Most metals' empty p shells aren't projected on, so their neighbours' counts and shares take in part of that weight.", "The empty d shell of Ba is projected on for the shares, and not for the counts.", "The d shell of Ba is wide enough to take in part of the neighbours' states, so its weight at the Fermi level can be too high.", "These states are calculated without spin–orbit coupling, which would split Ba 5p."], "structure": {"cell": {"a": 10.867, "b": 13.011, "c": 6.067}, "sites": [["Ba", "8j", 0.2305, 0.3673, 0], ["Pd", "4a", 0, 0, 0.25], ["Pd", "8j", 0.1023, 0.6357, 0], ["Ga", "4b", 0.5, 0, 0.25], ["Ga", "8g", 0, 0.2212, 0.25], ["Ga", "8j", 0.1435, 0.1048, 0]], "relaxed_in": "r²SCAN", "starting_structure": "a calculated one from the Alexandria database"}, "values": {"filled_shells": {"Ba 5p": {"electrons_per_atom": 5.9, "centre_eV": -13.3, "lower_mark_eV": -13.5, "upper_mark_eV": -11.9}, "Pd 4d": {"electrons_per_atom": 9.3, "centre_eV": -3.14, "lower_mark_eV": -4.3, "upper_mark_eV": -2.0}, "Ga 4s": {"electrons_per_atom": 1.3, "centre_eV": -6.05, "lower_mark_eV": -8.6, "upper_mark_eV": -1.6}, "Ga 4p": {"electrons_per_atom": 2.2, "centre_eV": -2.69, "lower_mark_eV": -7.9, "upper_mark_eV": -0.4}}, "states_at_the_fermi_level_per_eV_per_atom": 0.42, "mean_states_per_eV_per_atom_in_ranges_from_the_fermi_level": {"−1.5 to 0 eV": 0.48, "−0.3 to 0 eV": 0.4, "0 to 0.3 eV": 0.48, "0 to 1.5 eV": 0.42}, "shares_at_the_fermi_level_percent": {"Ga 4p": 51, "Ba 5d": 21, "Pd 4d": 16, "Ga 4s": 6, "the rest": 7}, "states_at_the_fermi_level_per_eV_per_atom_of_its_element": {"Ba 5d": 0.45, "Pd 4d": 0.22, "Ga 4s": 0.047, "Ga 4p": 0.43}}, "ground_state": {"method": "r²SCAN", "program": "our DFT code", "energy_above_hull_meV_per_atom": 33, "magnetic_order": "none"}, "notes_on_the_results": {"notes": ["Within 1.5 eV of the Fermi level the density of states, per eV and atom and averaged over about 0.1 eV, is highest (0.60) at −0.75 eV. Within 1.5 eV of the Fermi level it is lowest (0.30) at +1.45 eV."]}, "run_times": {"this_property": ["Our DFT code, r²SCAN single point with density of states, 2 runs (20 atoms, 7×7×7 k-mesh, 13×13×13 k-mesh for the density of states): 2.1 to 2.2 min each on 16 vCPUs (AMD EPYC).", "Of these, the runs added for the analysis of the shells (methods run: r²SCAN) used 33 vCPU-minutes.", "Of these, the runs added for the analysis of the Fermi level (methods run: r²SCAN) used 35 vCPU-minutes.", "A calculation may also rest on runs that weren't added for it."]}}